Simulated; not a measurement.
{"formula": "Tl2SeO4", "space_group": "Pnma", "property": "relaxed structure and ground state", "method": {"name": "optB88-vdW", "program": "VASP 6.6.1", "in_general": "The crystal is relaxed with density functional theory in VASP, a plane-wave PAW code, using optB88-vdW, a nonlocal van der Waals functional, with spin. DFT starts from a learned potential's guess (PET-MAD or PET-OMat) where that lies near the starting structure, and from the starting structure too where the guess goes far. A few collinear magnetic orders are tried wherever a moment survives, and the relaxation keeps the starting symmetry unless such an order lowers it. All this is at 0 K, for perfectly ordered crystals, without zero-point energy, spin–orbit coupling or a Hubbard U. VASP gives the energies, forces and stresses, and our own optimiser moves the atoms and the cell, with the stress corrected for the finite cutoff.", "caveats": ["Spin–orbit coupling, which is left out, may narrow this gap. In our tests on 202 insulators with thallium, pooled over methods from PBE and r²SCAN to hybrids and G₀W₀, it took 0.15 eV off the gap in the median, and up to 1.0."]}, "values": {"volume_Å3_per_atom": 18.91, "density_g_per_cm3": 6.92, "formation_energy_eV_per_atom": -0.919, "band_gap_eV": 3.2, "least_direct_gap_eV": 3.2, "magnetic_order": "none"}, "structure": {"cell": {"a": 7.967, "b": 6.062, "c": 10.962}, "sites": [["Tl", "4c", 0.0057, 0.25, 0.2095], ["Tl", "4c", 0.3328, 0.25, 0.9198], ["Se", "4c", 0.2851, 0.25, 0.5764], ["O", "4c", 0.2097, 0.25, 0.4323], ["O", "4c", 0.4953, 0.25, 0.5767], ["O", "8d", 0.212, 0.022, 0.6462]], "relaxed_in": "optB88-vdW", "starting_structure": "a measured one from the Crystallography Open Database", "before_relaxation": {"space_group": "Pnma", "cell": {"a": 7.938, "b": 6.084, "c": 10.965}, "sites": [["Tl", "4c", 0.0017, 0.25, 0.2162], ["Tl", "4c", 0.3283, 0.25, 0.9164], ["Se", "4c", 0.2915, 0.25, 0.5784], ["O", "4c", 0.218, 0.25, 0.4399], ["O", "4c", 0.495, 0.25, 0.5768], ["O", "8d", 0.2202, 0.032, 0.6448]]}}, "measured": ["Measured at 30 K: a = 7.938 Å, b = 6.084 Å and c = 10.965 Å (Journal of Solid State Chemistry 177, 1127, 2004; COD 1533173). The relaxed volume is the same. In the measured cell, the relaxed fractional coordinates put every atom within 0.11 Å of its measured place. One Se atom's 4 nearest O in the measured crystal lie at a mean of 1.62 Å, and in the relaxed one the same atoms lie at a mean of 1.68 Å. Either the calculation or the measurement may be at fault, since published coordinates are often much less sure than the cell."], "notes_on_the_results": {"notes": ["Relaxed Tl₂SeO₄: space group Pnma, 28 atoms in the primitive cell, 18.91 Å³ per atom, 6.92 g/cm³", "Neighbours: Tl1 has 9 O at 2.82 to 3.36 Å. Tl2 has 5 O (1 at 2.69, 2 at 3.00 and 2 at 3.05 Å) [5 more O at 3.40 to 3.44 Å]. Se has 4 O (3 at 1.68 and 1 at 1.69 Å) [SeO₄ tetrahedron]. O1 has 1 Se at 1.69 Å and 4 Tl (1 at 2.82, 1 at 2.93 and 2 at 3.05 Å). O2 has 1 Se at 1.68 Å and 4 Tl (1 at 2.69, 1 at 3.14 and 2 at 3.36 Å). O3 has 1 Se at 1.68 Å and 3 Tl (2 at 2.87 and 1 at 3.00 Å). The shortest Tl–Se distance is 3.59 Å.", "DFT ends in this structure from the starting structure.", "Formation energy: −0.919 eV per atom, from hcp Tl (space group P6_3/mmc), trigonal Se (space group P3_121) and O₂ molecules.", "Magnetism: no moments survive from a start with parallel spins.", "Band gap (optB88-vdW): 3.20 eV, direct, at a point near k = (0.36, 0, 0). Spin–orbit coupling, which is left out, may narrow this gap. In our tests on 202 insulators with thallium, pooled over methods from PBE and r²SCAN to hybrids and G₀W₀, it took 0.15 eV off the gap in the median, and up to 1.0. Here k is in the reciprocal axes of the conventional cell."]}, "run_times": {"this_calculation": ["The learned potential PET-MAD, first guess at the structure, which DFT may not use (28 atoms): 12 s on 4 vCPUs (AMD EPYC).", "VASP, optB88-vdW single point, 2 runs (28 atoms, 12 k-points, spin-polarised, light settings): 1.9 to 2.5 min each on 32 vCPUs (AMD EPYC).", "The learned potential PET-OMat, finite-difference Hessian to precondition DFT's relaxation, 5 runs (28 atoms): 9 to 15 s each on 4 vCPUs (AMD EPYC), summing to 68 s.", "VASP, optB88-vdW relaxation, 5 runs (28 atoms): from 4.0 min (12 k-points, 3 steps) to 12 min (54 k-points, 3 steps) on 32 vCPUs, summing to 42 min.", "VASP, optB88-vdW single point with band energies (28 atoms, 24 k-points, bands at 74 k-points): 13 min on 32 vCPUs (AMD EPYC).", "Together these used 32 vCPU-hours."]}}